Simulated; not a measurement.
{"molecule": "MoCl3(NH2)", "what": "The cross section and rate for the ionisation of amidotrichloromolybdenum by electrons, with its polarisability, in the gas", "formula": "H2Cl3MoN", "ligands": {"NH2": "amido"}, "about": "Each species is calculated as one molecule in vacuum, in its lowest form found. Molecules are chosen to fill series, and some have never been made.", "series": ["The ions of MCl3(NH2), in the gas", "The ions of MoCl3X, in the gas", "The ions of MoClₙ(NH2), in the gas", "The ions of MoCl₄₋ₙ(NH2)ₙ, in the gas"], "method": {"structure": "The lowest form found of the neutral, a triplet, from starts that the learned potential OrbMol-v2 proposed. It was relaxed in ωB97X-D3(BJ), in PySCF.", "cross_section": "The binary-encounter-Bethe (BEB) model of Kim and Rudd (Phys. Rev. A 50, 3954), a formula with no fitted constant, on the binding and kinetic energies of Hartree–Fock orbitals from PySCF 2.15.1. Those are in def2-TZVP. The level with the largest share (83%) of the orbital that ωB97X-D3(BJ)'s ion lacks is moved to ωB97M-V's vertical ionisation energy, as is any that lies above that, and the others keep Hartree–Fock's energies, which are often too deep. The rates depend strongly on those levels, so they're rougher than the peak. It's the total over all the ions that a collision gives, but leaves out excitation followed by autoionisation. Orbitals of like energies are listed together. Atoms beyond Ne have that basis uncontracted, and SBKJC core potentials, after Huo and Kim (Chem. Phys. Lett. 319, 576). Ionisation from those cores is left out.", "on_G₀W₀'s_levels": "The same sum, on ωB97X-D3(BJ)'s orbitals in that basis, with their binding energies from PySCF's G₀W₀ (density-fitted, by analytic continuation), and with no level moved. Each estimates a band of the photoelectron spectrum, without spin–orbit coupling, though beyond about 20 eV a real band often breaks up into satellites. Levels that DFT puts deeper than 40 eV only keep DFT's energies, and are marked so. A level's make-up is Löwdin's, in the free atoms' orbitals. Each spin has levels of its own, which only roughly stand for the ion's multiplets.", "dipole_and_polarisability": "ωB97M-V without its VV10 term, in PySCF, with all electrons in x2c-TZVPPall and diffuse functions. The polarisability is the electronic part alone, from the dipole in small static fields."}, "checks_against_measurements": ["On 1 measured peak cross section of a transition metal's compound, BEB on Hartree–Fock's levels is off by 0.30 Å² (2.0%), but that is too few to judge. BEB on G₀W₀'s levels is off by 9.7%.", "The rates, and the cross sections away from the peak, aren't checked.", "On 23 measured first photoelectron bands of transition metals' compounds (mostly closed shells), G₀W₀ is off by a mean of 0.25 eV (2.6%) and at most 0.7 eV, which passes the limit of 5% that was set beforehand. Their deeper levels aren't checked.", "On 16 measured polarisabilities (of hydrides, halides, three metallocenes and OsO4), ωB97M-V is off by a mean of 0.31 Å³ (3.6%), which passes the limit of 6% that was set beforehand, as do its trends. It had no case like this one, so this counts as unchecked."], "vertical_ionisation_energy_eV": {"ωB97M-V": 8.47, "PBE0-D3(BJ)": 8.29, "r²SCAN-D4": 8.02, "B2GP-PLYP-D3(BJ)": 8.09, "CCSD(T)": 8.2}, "Hartree–Fock_orbitals_[binding_eV,kinetic_eV,electrons]": [[10.6, 45.1, 1, "moved to the ionisation energy"], [11.3, 41.1, 1], [12.2, 28.6, 2], [12.2, 32.3, 1], [12.5, 23.8, 2], [13.2, 24.2, 3], [13.4, 23.4, 3], [13.6, 24.0, 1], [14.2, 27.4, 2], [14.8, 25.8, 1], [14.8, 28.2, 2], [15.0, 31.0, 1], [15.3, 40.2, 1], [16.3, 41.4, 1], [16.8, 45.2, 2], [19.3, 35.7, 1], [19.7, 36.0, 1], [29.3, 16.1, 5], [29.6, 15.6, 1], [31.6, 51.3, 2], [51.9, 50.3, 3], [55.8, 50.1, 3], [83.8, 33.2, 1], [86.8, 32.9, 1], [424.4, 601.9, 2]], "BEB_cross_section_Å²": {"10 eV": 0.122, "12 eV": 0.306, "15 eV": 1.73, "20 eV": 5.46, "30 eV": 10.5, "50 eV": 14.6, "70 eV": 15.5, "100 eV": 15.1, "200 eV": 12.0, "500 eV": 7.02, "1000 eV": 4.25}, "its_peak": {"eV": 74, "Å²": 15.5}, "BEB_rate_coefficient_for_Maxwellian_electrons_m³_per_s": {"kT = 2 eV": {"value": 3e-16, "with_the_methods'_highest_and_lowest_ionisation_energies": [3e-16, 3.4e-16]}, "kT = 3 eV": {"value": 2.6e-15, "with_the_methods'_highest_and_lowest_ionisation_energies": [2.6e-15, 2.8e-15]}, "kT = 5 eV": {"value": 1.9e-14, "with_the_methods'_highest_and_lowest_ionisation_energies": [1.9e-14, 1.9e-14]}, "kT = 10 eV": {"value": 1e-13, "with_the_methods'_highest_and_lowest_ionisation_energies": [1e-13, 1.1e-13]}}, "on_G₀W₀'s_levels": {"G₀W₀_levels_[binding_eV,kinetic_eV,electrons,make-up]": [[8.5, 50.3, 1, "48% Mo 4d, 41% Cl 3p"], [9.1, 49.4, 1, "54% Mo 4d, 41% Cl 3p"], [11.1, 33.3, 2, "57% Cl 3p, 42% N 2p"], [11.3, 26.6, 1, "87% Cl 3p"], [11.6, 24.2, 2, "97% Cl 3p"], [12.1, 25.3, 2, "87% Cl 3p"], [12.3, 25.7, 1, "82% Cl 3p"], [12.4, 23.2, 3, "91% Cl 3p"], [12.6, 24.7, 1, "73% Cl 3p, 21% Mo 4d"], [13.0, 28.8, 2, "73% Cl 3p, 21% Mo 4d"], [13.4, 27.4, 2, "76% Cl 3p"], [13.5, 31.9, 3, "54% Cl 3p, 35% Mo 4d"], [13.7, 27.8, 1, "75% Cl 3p"], [15.1, 46.6, 2, "62% N 2p, 22% Mo 4d"], [17.8, 36.3, 2, "64% N 2p, 29% H 1s"], [24.6, 16.1, 6, "91% Cl 3s"], [27.2, 52.0, 2, "62% N 2s, 28% H 1s"], [46.7, 50.1, 3, "98% Mo 4p", "DFT's"], [48.3, 50.0, 3, "98% Mo 4p", "DFT's"], [74.7, 33.2, 2, "97% Mo 4s", "DFT's"], [393.2, 601.4, 2, "100% N 1s", "DFT's"]], "BEB_cross_section_Å²": {"10 eV": 0.166, "12 eV": 0.607, "15 eV": 3.1, "20 eV": 7.55, "30 eV": 13.2, "50 eV": 17.6, "70 eV": 18.3, "100 eV": 17.6, "200 eV": 13.8, "500 eV": 7.99, "1000 eV": 4.81}, "its_peak": {"eV": 70, "Å²": 18.3}, "BEB_rate_coefficient_for_Maxwellian_electrons_m³_per_s": {"kT = 2 eV": 4.9e-16, "kT = 3 eV": 4.1e-15, "kT = 5 eV": 2.6e-14, "kT = 10 eV": 1.3e-13}, "agreement": "Its first level, at 8.50 eV, is within 1% of ωB97M-V's vertical ionisation energy. Its peak is 18% above that on Hartree–Fock's levels, and its rate at kT = 3 eV is 54% above theirs."}, "in_ωB97M-V": {"dipole_moment_D": 3.52, "mean_polarisability_Å³": 14.3}, "atoms_in_ωB97X-D3(BJ)_Å": "Mo 0.000 0.000 0.000; Cl -0.381 -1.950 -1.057; Cl -2.027 0.942 0.277; Cl 1.242 1.537 -1.077; N 0.420 -0.186 1.829; H -0.218 0.117 2.553; H 1.273 -0.586 2.200", "run_times": ["ωB97X-D3(BJ) relaxations of a neutral species, with its vibrations, and its single points in four functionals and with spin–orbit coupling, and its ions at that structure, its Hartree–Fock orbitals and its dipole in small fields, in PySCF (7 atoms): 1,408 s on 8 vCPUs (AMD EPYC).", "ωB97X-D3(BJ) single points of a neutral and its cation, with the neutral's Hartree–Fock orbitals and G0W0 levels, in PySCF (7 atoms): 186 s on 4 vCPUs (Intel Xeon)."]}